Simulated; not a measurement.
{"formula": "Ta4CuB", "space_group": "P4/mcc", "property": "orbital make-up of the electronic states", "method": {"name": "r²SCAN, with Löwdin's projections of the states", "program": "our DFT code", "known_error": "In our tests on 61 crystals, our DFT code and VASP agreed within 0.05 eV on a centre and 1 point on a share nine times in ten, but another choice of orbitals often changes a share by 10 to 60% of itself, and typically moves a centre by 0.1 eV, or by 0.3 for an early metal's d and 0.7 for a metal's p."}, "notes": ["Our DFT code projects the states on free atoms' orbitals, made orthogonal by Löwdin's method, and our own script averages over energy, so counts and shares are approximate.", "A shell's centre is the mean energy of the middle 80% of its filled states, over all its element's atoms, and its marks are the means around their 10% and 90% points. Its count includes its share of the bonds, so a formally empty shell has one too.", "Energies are from the Fermi level, and states are counted down to −12 eV, or −17 for Ta 5d and B 2p. A shell may have gaps between its marks, so its centre is a mean and needn't be a level. Weight in a distant band can pull a mark far out, and the centre too.", "Densities of states are of both spins, and are converged to about 5%, except beside narrow peaks and in dips. Those at the Fermi level are averaged over about 0.1 eV, so beside a steep edge they take in its tail.", "The rest of the states lies in shells that aren't named, such as most elements' outer s, or in no orbital, as between the atoms. Most metals' empty p shells aren't projected on, so their neighbours' counts and shares take in part of that weight.", "These states are calculated without spin–orbit coupling, which would split Ta 5d."], "values": {"filled_shells": {"Ta 5d": {"electrons_per_atom": 4.0, "centre_eV": -2.29, "lower_mark_eV": -5.2, "upper_mark_eV": -0.6}, "Cu 3d": {"electrons_per_atom": 9.6, "centre_eV": -3.74, "lower_mark_eV": -4.6, "upper_mark_eV": -2.4}, "B 2p": {"electrons_per_atom": 2.6, "centre_eV": -3.54, "lower_mark_eV": -6.7, "upper_mark_eV": -1.2}}, "states_at_the_fermi_level_per_eV_per_atom": 0.53, "mean_states_per_eV_per_atom_in_ranges_from_the_fermi_level": {"−1.5 to 0 eV": 0.79, "−0.3 to 0 eV": 0.5, "0 to 0.3 eV": 0.6, "0 to 1.5 eV": 0.49}, "shares_at_the_fermi_level_percent": {"Ta 5d": 76, "Cu 3d": 7, "B 2p": 4, "the rest": 13}, "states_at_the_fermi_level_per_eV_per_atom_of_its_element": {"Ta 5d": 0.61, "Cu 3d": 0.22, "B 2p": 0.11}}, "structure": {"cell": {"a": 6.005, "c": 4.9}, "sites": [["Ta", "8m", 0.1785, 0.3569, 0], ["Cu", "2a", 0, 0, 0.25], ["B", "2c", 0.5, 0.5, 0.25]], "relaxed_in": "r²SCAN", "starting_structure": "a calculated one from the Alexandria database"}, "ground_state": {"method": "r²SCAN", "program": "our DFT code", "energy_above_hull_meV_per_atom": 16, "magnetic_order": "none"}, "notes_on_the_results": {"notes": ["Within 1.5 eV of the Fermi level the density of states, per eV and atom and averaged over about 0.1 eV, is highest (1.05) at −0.85 eV. Within 1.5 eV of the Fermi level it is lowest (0.26) at +1.30 eV."]}, "run_times": {"this_property": ["Our DFT code, r²SCAN single point with density of states (12 atoms, 252 k-points, 1,694-point k-mesh for the density of states): 19 s on 16 vCPUs (AMD EPYC)."]}}